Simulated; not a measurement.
{"formula": "LiIO3", "space_group": "P6_3", "property": "the electronic permittivity and Born charges in a chosen functional, on the same structure", "method": {"name": "the electrons' response, starting from the crystal as relaxed in r²SCAN", "program": "our DFT code", "settings": {"functional": "pbesol"}, "run_in": "PBEsol", "as_run": ["Our DFT code calculated the response to a field by perturbation theory in PBEsol, on the structure from r²SCAN."], "by_quantity": ["birefringence: PBEsol, on the structure from r²SCAN, of the electrons alone, at long wavelengths; in size", "electronic permittivity: PBEsol, on the structure from r²SCAN", "refractive index: PBEsol, on the structure from r²SCAN, of the electrons alone, at long wavelengths"], "in_general": "Perturbation theory in the chosen functional, with no U, gives the electrons' response to a uniform field, with local fields and exchange and correlation. The structure and magnetic order stay the ground state's, so a difference between functionals is the electrons' alone. Against about 20 crystals' measurements, the mean permittivity in PBEsol was typically 10% high, in r²SCAN 4% high and in HSE06 2% off, more at narrow gaps. Our DFT code, or in a repeat VASP, gives the permittivity and the Born charges, and our own scripts impose the crystal's symmetry and the charges' sum rule, and take square roots for the indices."}, "notes": ["Our DFT code calculated the response to a field by perturbation theory in PBEsol, on the structure from r²SCAN."], "structure": {"cell": {"a": 5.476, "c": 5.144}, "sites": [["Li", "2a", 0, 0, 0], ["I", "2b", "1/3", "2/3", 0.0727], ["O", "6c", 0.0956, 0.7552, 0.2385]], "relaxed_in": "r²SCAN", "starting_structure": "a measured one from the Crystallography Open Database"}, "values": {"electronic_permittivity_in_PBEsol": 3.69, "refractive_index_in_PBEsol": 1.921, "birefringence_in_PBEsol": 0.136}, "notes_on_the_results": {"notes": ["Electronic permittivity ε∞, with the ions held: 3.86 in the plane of a and b and 3.35 along c, with a mean of 3.69. Well below the gap and above the vibrations, the mean gives a refractive index of 1.921, and the birefringence is 0.136, with the lower index for a field along c.", "Born charges in e, as means over directions: Li +1.33 (principal values +1.09, +1.45 and +1.45), I +3.47 (principal values +2.95, +3.73 and +3.73), O −1.60 (principal values −2.58, −1.31 and −0.90)."]}, "run_times": {"this_calculation": ["Our DFT code, PBEsol single point (10 atoms, 5×5×5 k-mesh): 3 s on 4 vCPUs (Intel Xeon).", "Our DFT code, PBEsol DFPT permittivity and Born charges with their ground state (10 atoms, 5×5×5 k-mesh): 60 s on 4 vCPUs (Intel Xeon).", "Together these used 4.2 vCPU-minutes."]}}